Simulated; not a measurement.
{"formula": "Ba3MnGe2O8", "space_group": "P-3m1", "property": "magnetic ordering temperature, exchange couplings and magnons", "method": {"name": "r²SCAN+U (U = 1.7 eV on Mn) fit to collinear orders' energies, with a classical Monte Carlo", "program": "The DFT code and UppASD 6.0.2", "known_error": "On oxides and fluorides with a U it was mostly too low, and came within a quarter of the measured ordering temperature for 7 of 9 in our first test but only 1 of 11 in a second, where it gave 0.1 to 2 times the measured one, and it was far too high for a ferromagnetic iodide."}, "notes": ["These values belong to the calculated collinear order, which may well not be the real one, and another order would have others.", "The couplings are from the energies of collinear orders, with the relaxed crystal held. 6 runs were made, in cells of up to 28 atoms. The k-meshes have 24 to 36 points.", "The model leaves out anisotropy, which can hold a collinear order against a small gain.", "The Curie–Weiss temperature is much rougher than an ordering temperature, and can have the wrong sign where couplings compete.", "A coupling's neighbours are the number of such pairs that an atom of its first site has, on average.", "With the same couplings, quantum spins S would have mean-field and Curie–Weiss temperatures (S + 1)/S times as large as these classical ones.", "With a U the couplings and magnons may still be too strong. Classical spins order too low, which can hide that in the temperature.", "The remaining notes are on the crystal's structure and ground state.", "In our tests on oxides of divalent Mn or Ni, the gap in r²SCAN with a U was mostly too narrow, by up to 1.8 eV.", "r²SCAN+U can choose the wrong magnetic order, or give one to a crystal that really has none."], "caution": "Some of these results are doubtful; see the notes after them.", "structure": {"cell": {"a": 5.784, "c": 7.429}, "sites": [["Ba", "1a", 0, 0, 0], ["Ba", "2d", "1/3", "2/3", 0.3419], ["Mn", "1b", 0, 0, 0.5], ["Ge", "2d", "1/3", "2/3", 0.779], ["O", "2d", "1/3", "2/3", 0.0103], ["O", "6i", 0.1707, 0.8293, 0.6846]], "relaxed_in": "r²SCAN+U (U = 1.7 eV on Mn)", "starting_structure": "a calculated one from the Alexandria database"}, "values": {"neel_temperature_K": null, "mean_field_temperature_K": null, "curie_weiss_temperature_K": -19, "model_keeps_the_order": false, "magnon_bandwidth_meV": null, "mean_spins_with_what_they_induce_μB": {"Mn": 5.0}, "chief_couplings": [{"pair": "Mn–Mn", "distance_Å": 5.78, "neighbours": 6, "spins": "67% opposed", "J_meV": -0.83}]}, "ground_state": {"method": "r²SCAN+U", "program": "dft", "energy_above_hull_meV_per_atom": 4, "magnetic_order": "antiferromagnetic"}, "notes_on_the_results": {"notes": ["They are fitted to E = −Σ J e·e over pairs of unit vectors, so a positive J favours parallel spins. There are 2 couplings, out to 7.4 Å, which take in those of longer bonds. Of the couplings, 1 is too small to tell from none, and taken as none. The fit misses the energies by 0.02 meV per spin, where those energies span 3.4 meV per spin.", "All of one atom's couplings add up to: Mn +1.66 meV. In such a sum each counts as positive where it favours this order. In the model, parallel spins lie 3.3 meV per spin above this order, with the structure held.", "Cooled in UppASD, the model ends in a spiral or canted state, 0.42 meV per spin below this order. That gain is 33.3% of the cooled state's energy. In that state the Mn–Mn pairs at 5.78 Å that are parallel in this order have a mean cosine of −0.50, and the Mn–Mn pairs at 5.78 Å that are opposed in this order have a mean cosine of −0.50.", "In a classical Monte Carlo (UppASD) the cooled state orders at 3.0 K, against 9.7 K in mean field. Since that state isn't the collinear order that was calculated, neither of its temperatures is given as a value. In one direction its order has next to no stiffness, since its layers or chains are hardly coupled or since couplings cancel, and a lone layer or chain of such spins never quite orders. So the Monte Carlo's figure is only an estimate: the temperature at which the order spreads across the finite sample that was simulated, or across one of its layers. Whether and where the real crystal orders would depend on its anisotropy and on quantum fluctuations, which are left out."]}, "run_times": {"this_property": ["r²SCAN+U single point, 4 runs (28 atoms, 24 k-points, spin-polarised): 9 to 14 s each on 16 vCPUs (AMD EPYC), summing to 45 s.", "r²SCAN+U single point, 2 runs (28 atoms, 36 k-points, spin-polarised): 21 to 23 s each on 4 vCPUs (AMD EPYC).", "UppASD, classical Heisenberg Monte Carlo temperature scan with the model's ground state (2 spins and 6 couplings per cell, supercells of some thousands of spins): 68 s on 16 vCPUs (AMD EPYC).", "Together these used 33 vCPU-minutes."]}}